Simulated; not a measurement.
{"formula": "Y2Rh4Ga3Ge", "space_group": "P-4m2", "property": "Bader charges", "method": {"name": "r²SCAN, with Bader's analysis of the density", "program": "our DFT code", "known_error": "In our tests on over 100 crystals, our DFT code's and VASP's mean charges of an element differed by 0.01 e in the median, and by about 0.3 e at most, in perchlorates, where our DFT code's match a calculation with all the electrons."}, "notes": ["Sites are numbered by element in the order of the structure's list, and are given only where an element's atoms differ by 0.05 e or more.", "A Bader charge is not an oxidation state: in a salt it's usually smaller, and in an alloy it also counts how the atoms share the space.", "Our own script averages the atoms' charges, and gives any maximum of the density on a bond between two like atoms of a non-metal or metalloid to those atoms.", "Electrons between the atoms, as in an electride, count as an atom's unless the density has a maximum there."], "values": {"mean_charges_e": {"Y": 1.83, "Rh": -1.08, "Ga": 0.22, "Ge": 0.02}, "charges_of_unlike_sites_e": {"Rh1": -0.95, "Rh2": -0.95, "Rh3": -1.21, "Ga1": 0.29, "Ga2": 0.18}, "mean_basin_volumes_Å3": {"Y": 15.6, "Rh": 21.3, "Ga": 14.6, "Ge": 16.9}}, "structure": {"cell": {"a": 4.283, "c": 9.662}, "sites": [["Y", "2g", 0, 0.5, 0.2397], ["Rh", "1a", 0, 0, 0], ["Rh", "1b", 0.5, 0.5, 0], ["Rh", "2g", 0, 0.5, 0.6239], ["Ga", "1c", 0.5, 0.5, 0.5], ["Ga", "2g", 0, 0.5, 0.8738], ["Ge", "1d", 0, 0, 0.5]], "relaxed_in": "r²SCAN", "starting_structure": "a calculated one from the Alexandria database"}, "ground_state": {"method": "r²SCAN", "program": "our DFT code", "energy_above_hull_meV_per_atom": 45, "magnetic_order": "none"}, "run_times": {"this_property": ["Our DFT code, r²SCAN single point with Bader charges (10 atoms, 486 k-points): 76 s on 4 vCPUs (Intel Xeon)."]}}